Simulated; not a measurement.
{"formula": "RbNaPa2S5", "space_group": "I4/mcm", "property": "plasma frequency and Fermi velocity", "method": {"name": "r²SCAN+rVV10", "program": "The DFT code and BoltzTraP2 26.3.1", "known_error": "In our tests on 28 metals, its plasma frequencies missed the measured ones by 13% in the median and were mostly too high, most of all in the magnets Fe and FeSn, at 1.7 and 2.6 times the measured."}, "notes": ["BoltzTraP2 interpolated the bands from 148 irreducible k-points. The sums over the Fermi surface are at 300 K, without spin–orbit coupling. The plasma frequency is Drude's, unscreened. All electrons are taken to have one mean free path λ, which isn't calculated. Correlations that make electrons heavier are left out.", "In reality an actinide's 5f bands are much changed by spin–orbit coupling and by correlation, which are left out, so these figures are only a rough guide wherever those bands reach the Fermi level.", "These are the figures of the magnetic order that is given, and can change much with that order.", "The remaining notes are on the crystal's structure and ground state.", "Few compounds of Pa have been made, so a missing competing phase is likelier than usual.", "A partly filled 5f shell has several states in r²SCAN, and a calculation can end in one that is up to 0.1 eV per atom above the lowest, with another gap and another ranking of the magnetic orders.", "r²SCAN puts the filled 5f levels of protactinium too high and the empty ones too low, which can close a gap, and then makes its magnetic order unreliable.", "r²SCAN+rVV10 can give a metal moments that are too large, or that the real one lacks, and can choose the wrong order."], "caution": "Some of these results are doubtful; see the notes after them.", "structure": {"cell": {"a": 7.618, "c": 15.13}, "sites": [["Rb", "4a", 0, 0, 0.25], ["Na", "4b", 0, 0.5, 0.25], ["Pa", "8h", 0.1596, 0.6596, 0], ["S", "4c", 0, 0, 0], ["S", "16l", 0.1488, 0.6488, 0.3857]], "relaxed_in": "r²SCAN+rVV10", "starting_structure": "a calculated one from the Alexandria database"}, "values": {"plasma_frequency_eV": 0.23, "rms_fermi_velocity_1e5_m_per_s": 0.65, "resistivity_times_mean_free_path_1e-16_ohm_m2": 662, "lowest_plasma_frequency_eV": 0.1, "highest_plasma_frequency_eV": 0.27, "resistivity_times_mean_free_path_along_best_axis_1e-16_ohm_m2": 490, "resistivity_times_mean_free_path_along_worst_axis_1e-16_ohm_m2": null, "spin_polarisation_of_current_percent": 91}, "ground_state": {"method": "r²SCAN+rVV10", "program": "dft", "energy_above_hull_meV_per_atom": 39, "magnetic_order": "ferromagnetic", "kind_of_order_is_decided_in_this_method": false}, "notes_on_the_results": {"notes": ["The plasma frequency is 0.27 eV in the ab plane and 0.10 along c, with a root mean square of 0.23.", "The resistivity times λ is 490 × 10⁻¹⁶ Ω m² in the ab plane and 2200 along c, with a harmonic mean of 662. A product of over 999 isn't given as a value, since it is only rough, and the k-mesh's noise can make it far too low.", "The mean plasma frequency is 0.23 eV for the majority spin and 0.05 eV for the minority spin, which add in squares. In these sums the two spins have 0.12 and 0.00 states per eV and atom. With one relaxation time, the current's spin polarisation is 91%, in favour of the majority spin.", "A plasma frequency under 0.2 eV may be mostly the k-mesh's noise.", "In this method it has few carriers, whose number rests on a slight overlap of the bands, so these figures are only rough.", "The remaining notes are on the crystal's structure and ground state.", "The ground state's moments on protactinium are the spins alone, without the orbital moments that spin–orbit coupling brings. The real moments on protactinium, and their order, may be quite different, or they may vanish.", "The magnetic order is undecided, since the lowest states are too close to rank with confidence.", "The ground state's bands, in r²SCAN+rVV10, touch or overlap only slightly, and that functional can close a real gap.", "Spin–orbit coupling takes the ground state's density of states at the Fermi level from 0.19 to 0.50 per eV per atom. So large a change may come from a sharp peak, and is then unreliable."]}, "run_times": {"this_property": ["r²SCAN+rVV10 single point with band energies, 5 runs (18 atoms, 256 k-points, spin-polarised): from 50 s (bands at 50 k-points) to 2.6 min (bands at 320 k-points) on 16 vCPUs (Intel Xeon), summing to 8.0 min.", "BoltzTraP2, band interpolation and Boltzmann transport, 3 runs (18 atoms, 11 bands): from 4 s (148 irreducible k-points) to 5 s (50 irreducible k-points) on 4 vCPUs (AMD EPYC), summing to 14 s.", "Together these used 2.1 vCPU-hours."]}}